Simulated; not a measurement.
{"formula": "V3Cr3Ga2", "space_group": "Pmm2", "property": "magnetic moments under pressure", "method": {"name": "r²SCAN, from cells of slightly less and more volume with the shape and atoms relaxed, at 0 K", "program": "dft", "known_error": "In our tests of r²SCAN on three strongly magnetic metals, the net moment's fall with pressure was within 12% of the measured one in two of them, but three times too small in YFe₂, and in 29 crystals whose d ln m/d ln V was 1 or more, another meta-GGA found no magnetic order in half, and typically differed by a factor of two in the rest."}, "notes": ["r²SCAN can give V, Cr or Mn moments that are too large, or that the real metal lacks, and may then make it far too soft. In one test, on ten metals in which a third or more of the atoms were of those elements and had at least 1 μB, three bulk moduli were 24 to 43% below the measured ones, and the rest within 18%.", "The remaining notes are on the crystal's structure and ground state.", "r²SCAN puts the magnetic metals Cr, Fe and Co too low in energy beside many of their compounds, so one that has been made can seem unstable, most of all where that element is among its competing phases.", "r²SCAN can give a metal moments that are too large, or that the real one lacks, and can choose the wrong order.", "r²SCAN's large moments on Cr made several metals' volumes over 5% too large in our tests."], "caution": "The crystal's structure or ground state is in some doubt; see the notes after the results.", "values": {"hydrostatic_bulk_modulus_GPa": 116}, "structure": {"cell": {"a": 4.703, "b": 4.783, "c": 4.793}, "sites": [["V", "1a", 0, 0, 0], ["V", "2f", 0.245, 0.5, 0.2383], ["Cr", "1a", 0, 0, 0.492], ["Cr", "2h", 0.5, 0.2485, 0.7513], ["Ga", "1b", 0, 0.5, 0.7422], ["Ga", "1c", 0.5, 0, 0.2479]], "relaxed_in": "r²SCAN", "starting_structure": "a calculated one from the Open Quantum Materials Database"}, "ground_state": {"method": "r²SCAN", "program": "dft", "energy_above_hull_meV_per_atom": 80, "magnetic_order": "ferrimagnetic", "kind_of_order_is_decided_in_this_method": false}, "notes_on_the_results": {"notes": ["With 2% less and more volume (steps of 0.02 in ln V), and the shape and atoms relaxed, in the same magnetic order, the pressure changes by +2.42 and −2.20 GPa, which is a bulk modulus of 116 GPa. Each 1% of volume changes a by 0.31%, b by 0.33% and c by 0.36%.", "The integral of the spin density's size, which is 1.31 μB per atom, changes by −5.55% when squeezed and by +5.51% when stretched, so d ln m/d ln V is 2.76. The net moment changes by −0.088 and +0.099 μB per formula unit.", "The remaining notes are on the crystal's structure and ground state.", "Another structure of this formula, one from OQMD in space group R32, lies 38 meV per atom below the crystal.", "The magnetic order is undecided, since the lowest states are too close to rank with confidence.", "In its magnetic order, a distortion shifts atoms by up to 0.06 Å, which is averaged out in the structure that is given."]}, "run_times": {"this_property": ["r²SCAN relaxation in a fixed cell, 7 runs (8 atoms, 880 k-points, spin-polarised): from 60 s (2 steps) to 3.2 min (5 steps) on 16 vCPUs (Intel Xeon), summing to 17 min."]}}